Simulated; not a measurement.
{"formula": "CaNiPdO4", "space_group": "Imma", "property": "refractive index and optical absorption", "method": {"name": "r²SCAN+U by independent particles, moved to HSE06's gap, without excitons, local fields, phonons or spin–orbit coupling", "program": "dft", "known_error": "We have no test on magnets, and in our tests on 54 other crystals with direct gaps over 1.2 eV, it missed the refractive index measured below the gap by 3% on average."}, "notes": ["The onsets share the error of HSE06's gap. In our tests on 44 magnetic insulators of 3d metals, HSE06 missed the measured gap, mostly an edge of absorption, by 0.7 eV on average, and was usually too wide.", "The remaining notes are on the crystal's structure and ground state.", "In our tests on oxides of divalent Mn or Ni, the gap in r²SCAN with a U was mostly too narrow, by up to 1.8 eV.", "r²SCAN+U can choose the wrong magnetic order, or give one to a crystal that really has none."], "caution": "Some of these results are doubtful; see the notes after them.", "values": {"refractive_index_at_long_wavelengths": 2.33, "electronic_permittivity": 5.41, "refractive_index_at_589_nm": 2.5, "refractive_index_at_589_nm_by_polarisation": {"along a": 2.34, "along b": 2.58, "along c": 2.58}, "birefringence_at_long_wavelengths": 0.202, "birefringence_at_589_nm": 0.244, "abbe_number": null, "onset_of_direct_absorption_at_1_per_μm_eV": 2.43, "onset_above_band_gap_eV": 0.64, "onset_of_direct_absorption_at_10_per_μm_eV": 3.37, "direct_absorption_at_589_nm_per_μm": 0.3, "efficiency_of_an_ideal_solar_cell_0.5_μm_thick_by_direct_absorption_percent": 10.8}, "structure": {"cell": {"a": 6.092, "b": 6.129, "c": 9.197}, "sites": [["Ca", "4e", 0, 0.25, 0.6368], ["Ni", "4c", 0.25, 0.25, 0.25], ["Pd", "4a", 0, 0, 0], ["O", "8h", 0, 0.0265, 0.2183], ["O", "8i", 0.2149, 0.25, 0.0161]], "relaxed_in": "r²SCAN+U (U = 2.4 eV on Ni)", "starting_structure": "a calculated one from the Alexandria database"}, "ground_state": {"method": "r²SCAN+U", "program": "dft", "energy_above_hull_meV_per_atom": 66, "magnetic_order": "antiferromagnetic"}, "notes_on_the_results": {"notes": ["Every transition is moved up by 1.05 eV, which makes the least direct gap 1.79 eV, as in HSE06. That is also its band gap.", "The transition across r²SCAN+U's least direct gap is forbidden or nearly so: its Kane energy 2|p|²/m is under 0.01 eV. No transition at that point up to 3.0 eV higher has a mean Kane energy of 1 eV.", "Direct absorption that is under 1 per μm, but can still matter in a thick piece, begins at the least direct gap of 1.79 eV.", "The polarisations' onsets lie close together: their spread, from where one reaches 1 per μm to where all do, is 0.07 eV.", "Up to 9 eV, the mean ε₂, smoothed, has a peak of 8.1 at 4.9 eV.", "Light of 589 nm lies above the direct gap, so the index there is the real part of a complex one, which we haven't tested and which can change fast with the wavelength. The mean index rises by 0.1099 from 656 to 486 nm, for an Abbe number of 13.7, which doesn't count, since the crystal absorbs at or near those wavelengths.", "Sunlight (AM1.5G) offers 20.0 mA/cm² above the band gap of 1.79 eV, of which a film 500 nm thick on a mirror, with no reflection at its front, absorbs 8.0. With only the radiative loss of a perfect absorber with that gap, a film's efficiency would be 10.8%. That is as uncertain as the absorption near the edge.", "The shift exceeds the gap that it corrects, so the strength of the absorption near the edge is uncertain. Where that absorption is strong, the index is uncertain too, even at long wavelengths. In a magnet one shift for all transitions is crude, and those within an ion's own shell, which colour many such crystals, are missing."]}, "run_times": {"this_property": ["HSE06 single point with band energies (28 atoms, 24 k-points, bands at 5 k-points, spin-polarised): 1.8 min on 16 vCPUs (AMD EPYC).", "r²SCAN+U single point with independent-particle optics, 2 runs (28 atoms, 108 k-points, spin-polarised): 84 s (1 k-point for the optics, 96 empty bands) and 28 min (137 empty bands) on 16 vCPUs (AMD EPYC).", "Together these used 8.2 vCPU-hours."]}}